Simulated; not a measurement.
{"formula": "SrMg2As2", "space_group": "P-3m1", "property": "point defect", "of": {"defect": "Li on Mg's site"}, "method": {"name": "HSE06 supercell at one k-point, with the atoms held where r²SCAN+rVV10 left them after a search in PBEsol, and corrected for its size", "program": "VASP 6.6.1, with our DFT code for the band gap and the permittivities, and pydefect 0.10.1 for the correction"}, "notes": ["Charges from +1 to −1 were calculated, in a supercell of 50 atoms whose images lie 10.6 Å apart. There, at one mean-value k-point, away from Γ, VASP relaxed nine defect structures with PBEsol, and then, with r²SCAN+rVV10, the best at each charge that the defect held. A relaxation stops, often at its first step in the second functional, once it is predicted to gain under 4 meV more in the first or 8 meV in the second, and that gain is counted. One that runs out of steps may have up to 50 meV left. The size correction (after Kumagai and Oba) uses a static permittivity of 12.4 to 14.2 by axis.", "Only the nearest neighbours are listed, so longer bonds may be left out.", "A shallow level's depth isn't the hybrid's own, since the model takes its mass and permittivity from the study in r²SCAN.", "The remaining notes are on the crystal's structure and ground state.", "The gap in r²SCAN+rVV10 is typically 20 to 30% too narrow, by our tests."], "caution": "Some of these results are doubtful; see the notes after them.", "structure": {"cell": {"a": 4.401, "c": 7.385}, "sites": [["Sr", "1a", 0, 0, 0], ["Mg", "2d", "1/3", "2/3", 0.3715], ["As", "2d", "1/3", "2/3", 0.738]], "relaxed_in": "r²SCAN+rVV10", "starting_structure": "a calculated one from the Materials Project"}, "values": {"host_band_gap_eV": 1.95, "stable_charges": [0, -1], "transition_levels": [{"charges": "0/-1", "above_valence_band_eV": 0.05, "below_conduction_band_eV": 1.9, "kind": "shallow acceptor"}]}, "ground_state": {"method": "r²SCAN+rVV10", "program": "our DFT code", "energy_above_hull_meV_per_atom": 0, "magnetic_order": "none"}, "notes_on_the_results": {"notes": ["VASP then ran HSE06 on two of the defect's structures and on the perfect cell, with the atoms held. Those are the states that were stable in r²SCAN or might become so, and the hybrid hasn't tested any other charge. The valence-band top is the perfect cell's highest level, moved by r²SCAN's step from its k-point to the true top, and the gap of 2.0 eV is HSE06's by our DFT code.", "As the Fermi level rises through the gap, the defect's charge goes from 0 to −1. (0/−1) is shallow: no deeper state of its hole was found, and a hydrogen-like model with a calculated band mass of 0.62 free-electron masses binds it by roughly 0.05 eV. No positive state was found to be stable in the gap.", "Counting from the valence-band top, the study from r²SCAN+rVV10's energies, in the same gap, has (0/−1) shallow, about 0.05 eV from the valence-band top by a hydrogen-like model.", "At a charge of −1, it has 4 As at 2.67 to 2.77 Å and 3 Mg at 3.09 Å, where Mg had 4 As at 2.67 to 2.71 Å and 3 Mg at 3.17 Å.", "In HSE06 some of the charge is in a band at a charge of 0, so that state is left out.", "These further numbers aren't settled. A state at a charge of 0 isn't counted, since some of the charge is in a band. If it is counted, then by HSE06's own states, at 0 and −1, (0/−1) lies 0.17 eV above the valence-band top. The energy of so spread a hole depends on the cell. At its one k-point, the perfect crystal's highest filled level lies 0.13 eV below the valence-band top, and the hole gains up to 0.11 eV by exchange with itself."], "on_the_method": {"known_error": "Only two deep acceptors' levels were checked, which were 0.06 and 0.13 eV deeper than measured."}}, "run_times": {"this_property": ["Our DFT code, r²SCAN single point, 2 runs (5 atoms): 6 s (75 k-points) and 7 s (375 k-points) on 4 vCPUs (AMD EPYC).", "Our DFT code, r²SCAN single point with band energies, 2 runs (5 atoms, 75 k-points): 7 s (bands at 25 k-points) and 9 s (bands at 69 k-points) on 4 vCPUs (AMD EPYC).", "Our DFT code, HSE06 single point with band energies (5 atoms, 75 k-points, bands at 4 k-points): 20 s on 16 vCPUs (AMD EPYC).", "Our DFT code, r²SCAN single point with band energies (5 atoms, 196 k-points, bands at 4 k-points): 6 s on 4 vCPUs (AMD EPYC).", "Our DFT code, r²SCAN DFPT Γ-point phonons, permittivity and Born charges with their ground state (5 atoms, 144 k-points, 320-point k-mesh for the density and further k-points of its own for the field's response): 20 s on 16 vCPUs (AMD EPYC).", "pydefect, finite-size charge corrections, 10 runs: 2 to 3 s each on 4 vCPUs, summing to 22 s.", "Its runs, timed or not, include those on the perfect crystal, and the semilocal search for the defect's structures."]}}